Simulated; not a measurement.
{"series": "Ions by the loss of O from TeOFₙ, in the gas", "what_changes": "the number of F ligands, n", "about": "These values are gathered from the members' own records, and the series may have further members that aren't given here. A pair of members is compared in the methods that have both. The methods disagree on it if two put it in opposite orders, each by more than any stated margin, and it's otherwise too close to tell if one is within that margin. Signs are counted likewise. A percentage is null where the mean size is within the margin. Agreement between methods doesn't show that they're right.", "quantities": [{"quantity": "the threshold at 0 K of dissociative attachment, with the electron on what is lost, in eV", "methods_and_checks": ["A threshold is the least energy that an electron has to bring for the parts at rest, with no barrier or resonance calculated, and a negative one means that the step gives out energy. Single points in PySCF, in a triple-zeta basis with diffuse functions (quadruple zeta for CCSD(T)), on ωB97X-D3(BJ) structures, with a shared spin–orbit shift and, unless the value is vertical, zero-point energy. A member may never have been made. Each ion has the lowest form that any start reached. Other isomers weren't searched for, and may lie lower. Thresholds of attachment aren't checked against measurements."], "members": [{"member": "e⁻ + TeO → Te + O⁻", "ωB97M-V": 2.1, "PBE0-D3(BJ)": 2.32, "r²SCAN-D4": 2.48, "B2GP-PLYP-D3(BJ)": 2.34, "CCSD(T)": 2.28}, {"member": "e⁻ + TeOF → TeF + O⁻", "ωB97M-V": 2.29, "PBE0-D3(BJ)": 2.49, "r²SCAN-D4": 2.66, "B2GP-PLYP-D3(BJ)": 2.48, "CCSD(T)": 2.54}, {"member": "e⁻ + TeOF2 → TeF2 + O⁻", "ωB97M-V": 2.74, "PBE0-D3(BJ)": 2.9, "r²SCAN-D4": 3.1, "B2GP-PLYP-D3(BJ)": 2.97, "CCSD(T)": 3.05}, {"member": "e⁻ + TeOF3 → TeF3 + O⁻", "ωB97M-V": 1.45, "PBE0-D3(BJ)": 1.55, "r²SCAN-D4": 1.65, "B2GP-PLYP-D3(BJ)": 1.45, "CCSD(T)": 1.6}, {"member": "e⁻ + TeOF4 → TeF4 + O⁻", "note": "ωB97M-V is 0.41 eV from CCSD(T) for this value, so the main value is unsure.", "ωB97M-V": 0.16, "PBE0-D3(BJ)": 0.28, "r²SCAN-D4": 0.41, "B2GP-PLYP-D3(BJ)": 0.31, "CCSD(T)": 0.57}], "agreement": {"margin": 0.05, "all methods": {"on_each_member's_sign": {"agree": 5, "disagree": 0}, "on_each_pair's_order": {"agree": 10, "disagree": 0}}, "PBE0-D3(BJ) against ωB97M-V": {"on_each_member's_sign": {"agree": 5, "disagree": 0}, "on_each_pair's_order": {"agree": 10, "disagree": 0}, "mean_difference": 0.16, "mean_absolute_difference_as_percent_of_the_mean_size": 9.2, "mean_absolute_difference_in_changes_between_members_as_percent_of_their_mean_size": 5.3}, "r²SCAN-D4 against ωB97M-V": {"on_each_member's_sign": {"agree": 5, "disagree": 0}, "on_each_pair's_order": {"agree": 10, "disagree": 0}, "mean_difference": 0.312, "mean_absolute_difference_as_percent_of_the_mean_size": 17.8, "mean_absolute_difference_in_changes_between_members_as_percent_of_their_mean_size": 8.0}, "B2GP-PLYP-D3(BJ) against ωB97M-V": {"on_each_member's_sign": {"agree": 5, "disagree": 0}, "on_each_pair's_order": {"agree": 10, "disagree": 0}, "mean_difference": 0.162, "mean_absolute_difference_as_percent_of_the_mean_size": 9.3, "mean_absolute_difference_in_changes_between_members_as_percent_of_their_mean_size": 9.3}, "CCSD(T) against ωB97M-V": {"on_each_member's_sign": {"agree": 5, "disagree": 0}, "on_each_pair's_order": {"agree": 10, "disagree": 0}, "mean_difference": 0.26, "mean_absolute_difference_as_percent_of_the_mean_size": 14.9, "mean_absolute_difference_in_changes_between_members_as_percent_of_their_mean_size": 10.8}}}, {"quantity": "the threshold at 0 K of dissociative ionisation, in eV", "methods_and_checks": ["A threshold is the least energy that an electron has to bring for the parts at rest, with no barrier or resonance calculated, and a negative one means that the step gives out energy. Single points in PySCF, in a triple-zeta basis with diffuse functions (quadruple zeta for CCSD(T)), on ωB97X-D3(BJ) structures, with a shared spin–orbit shift and, unless the value is vertical, zero-point energy. A member may never have been made. Each ion has the lowest form that any start reached. Other isomers weren't searched for, and may lie lower. The check that follows covers only the members that are marked as within it. On 16 measured thresholds of dissociative ionisation (of halomethanes, three hydrides and three carbonyls), ωB97M-V is off by a mean of 0.25 eV (2.1%), which passes the limit of 3% that was set beforehand, as do its trends."], "members": [{"member": "e⁻ + TeO → Te⁺ + O + 2 e⁻", "ωB97M-V": 12.56, "PBE0-D3(BJ)": 12.67, "r²SCAN-D4": 12.99, "B2GP-PLYP-D3(BJ)": 12.61, "CCSD(T)": 12.53}, {"member": "e⁻ + TeOF → TeF⁺ + O + 2 e⁻", "ωB97M-V": 12.94, "PBE0-D3(BJ)": 13.0, "r²SCAN-D4": 13.25, "B2GP-PLYP-D3(BJ)": 12.96, "CCSD(T)": 13.05}, {"member": "e⁻ + TeOF2 → TeF2⁺ + O + 2 e⁻", "ωB97M-V": 13.45, "PBE0-D3(BJ)": 13.45, "r²SCAN-D4": 13.67, "B2GP-PLYP-D3(BJ)": 13.53, "CCSD(T)": 13.67}, {"member": "e⁻ + TeOF3 → TeF3⁺ + O + 2 e⁻", "ωB97M-V": 11.41, "PBE0-D3(BJ)": 11.45, "r²SCAN-D4": 11.66, "B2GP-PLYP-D3(BJ)": 11.29, "CCSD(T)": 11.31}, {"member": "e⁻ + TeOF4 → TeF4⁺ + O + 2 e⁻", "note": "ωB97M-V is 0.36 eV from CCSD(T) for this value, so the main value is unsure.", "ωB97M-V": 13.83, "PBE0-D3(BJ)": 13.7, "r²SCAN-D4": 13.85, "B2GP-PLYP-D3(BJ)": 13.93, "CCSD(T)": 14.18}], "agreement": {"margin": 0.05, "all methods": {"on_each_member's_sign": {"agree": 5, "disagree": 0}, "on_each_pair's_order": {"agree": 10, "disagree": 0}}, "PBE0-D3(BJ) against ωB97M-V": {"on_each_member's_sign": {"agree": 5, "disagree": 0}, "on_each_pair's_order": {"agree": 10, "disagree": 0}, "mean_difference": 0.016, "mean_absolute_difference_as_percent_of_the_mean_size": 0.5, "mean_absolute_difference_in_changes_between_members_as_percent_of_their_mean_size": 9.4}, "r²SCAN-D4 against ωB97M-V": {"on_each_member's_sign": {"agree": 5, "disagree": 0}, "on_each_pair's_order": {"agree": 10, "disagree": 0}, "mean_difference": 0.246, "mean_absolute_difference_as_percent_of_the_mean_size": 1.9, "mean_absolute_difference_in_changes_between_members_as_percent_of_their_mean_size": 15.9}, "B2GP-PLYP-D3(BJ) against ωB97M-V": {"on_each_member's_sign": {"agree": 5, "disagree": 0}, "on_each_pair's_order": {"agree": 10, "disagree": 0}, "mean_difference": 0.026, "mean_absolute_difference_as_percent_of_the_mean_size": 0.6, "mean_absolute_difference_in_changes_between_members_as_percent_of_their_mean_size": 8.7}, "CCSD(T) against ωB97M-V": {"on_each_member's_sign": {"agree": 5, "disagree": 0}, "on_each_pair's_order": {"agree": 10, "disagree": 0}, "mean_difference": 0.11, "mean_absolute_difference_as_percent_of_the_mean_size": 1.3, "mean_absolute_difference_in_changes_between_members_as_percent_of_their_mean_size": 20.1}}}, {"quantity": "the threshold at 0 K of dissociative attachment, with the electron on what remains, in eV", "methods_and_checks": ["A threshold is the least energy that an electron has to bring for the parts at rest, with no barrier or resonance calculated, and a negative one means that the step gives out energy. Single points in PySCF, in a triple-zeta basis with diffuse functions (quadruple zeta for CCSD(T)), on ωB97X-D3(BJ) structures, with a shared spin–orbit shift and, unless the value is vertical, zero-point energy. A member may never have been made. Each ion has the lowest form that any start reached. Other isomers weren't searched for, and may lie lower. Thresholds of attachment aren't checked against measurements."], "members": [{"member": "e⁻ + TeO → Te⁻ + O", "ωB97M-V": 1.66, "PBE0-D3(BJ)": 1.77, "r²SCAN-D4": 2.03, "B2GP-PLYP-D3(BJ)": 1.88, "CCSD(T)": 1.81}, {"member": "e⁻ + TeOF → TeF⁻ + O", "ωB97M-V": 1.64, "PBE0-D3(BJ)": 1.76, "r²SCAN-D4": 2.08, "B2GP-PLYP-D3(BJ)": 1.78, "CCSD(T)": 1.8}, {"member": "e⁻ + TeOF2 → TeF2⁻ + O", "ωB97M-V": 1.94, "PBE0-D3(BJ)": 1.95, "r²SCAN-D4": 2.23, "B2GP-PLYP-D3(BJ)": 2.06, "CCSD(T)": 2.28}, {"member": "e⁻ + TeOF3 → TeF3⁻ + O", "ωB97M-V": -0.11, "PBE0-D3(BJ)": -0.01, "r²SCAN-D4": 0.32, "B2GP-PLYP-D3(BJ)": -0.16, "CCSD(T)": -0.02}, {"member": "e⁻ + TeOF4 → TeF4⁻ + O", "note": "ωB97M-V is 0.55 eV from CCSD(T) for this value, so the main value is unsure.", "ωB97M-V": -0.44, "PBE0-D3(BJ)": -0.5, "r²SCAN-D4": -0.22, "B2GP-PLYP-D3(BJ)": -0.41, "CCSD(T)": 0.11}], "agreement": {"margin": 0.05, "all methods": {"on_each_member's_sign": {"agree": 3, "disagree": 2}, "on_each_pair's_order": {"agree": 8, "disagree": 1, "too_close_to_tell": 1}}, "PBE0-D3(BJ) against ωB97M-V": {"on_each_member's_sign": {"agree": 4, "disagree": 0, "too_close_to_tell": 1}, "on_each_pair's_order": {"agree": 9, "disagree": 0, "too_close_to_tell": 1}, "mean_difference": 0.056, "mean_absolute_difference_as_percent_of_the_mean_size": 6.9, "mean_absolute_difference_in_changes_between_members_as_percent_of_their_mean_size": 7.0}, "r²SCAN-D4 against ωB97M-V": {"on_each_member's_sign": {"agree": 4, "disagree": 1}, "on_each_pair's_order": {"agree": 9, "disagree": 0, "too_close_to_tell": 1}, "mean_difference": 0.35, "mean_absolute_difference_as_percent_of_the_mean_size": 30.2, "mean_absolute_difference_in_changes_between_members_as_percent_of_their_mean_size": 8.9}, "B2GP-PLYP-D3(BJ) against ωB97M-V": {"on_each_member's_sign": {"agree": 5, "disagree": 0}, "on_each_pair's_order": {"agree": 9, "disagree": 0, "too_close_to_tell": 1}, "mean_difference": 0.092, "mean_absolute_difference_as_percent_of_the_mean_size": 9.7, "mean_absolute_difference_in_changes_between_members_as_percent_of_their_mean_size": 10.0}, "CCSD(T) against ωB97M-V": {"on_each_member's_sign": {"agree": 3, "disagree": 1, "too_close_to_tell": 1}, "on_each_pair's_order": {"agree": 8, "disagree": 1, "too_close_to_tell": 1}, "mean_difference": 0.258, "mean_absolute_difference_as_percent_of_the_mean_size": 22.3, "mean_absolute_difference_in_changes_between_members_as_percent_of_their_mean_size": 17.0}}}]}